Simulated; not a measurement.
{"formula": "Zr2TiNiPd3As4", "space_group": "Pm", "property": "electric field gradients and quadrupole couplings", "method": {"name": "r²SCAN", "program": "our DFT code", "known_error": "In our tests on 74 crystals, 83 quadrupole couplings of various elements lay typically 10% from the measured ones, and within 25% four times in five, though small ones can be far off."}, "notes": ["The gradients are for atoms at rest. Vzz is the tensor's principal value of largest size. A coupling is the size of eQVzz/h, for the isotope's tabulated quadrupole moment Q (Stone, IAEA, INDC(NDS)-0833, 2021). A site's number counts its element's sites in the structure's order.", "The gradient at Ni is less sure than the known error says. In our repeats of gradients over 0.3 × 10²¹ V/m² that passed our other checks, our DFT code's and VASP's sizes differed by over a quarter at 17 of 48 sites of Ni and 12 of 44 of Ir, against 4% of all others.", "At Zr1, Zr2, Ti and Ni, a coarser mesh of k-points may change the gradient by up to a quarter, or by 0.04 × 10²¹ V/m² where it is small."], "caution": "Some of these results are doubtful; see the notes after them.", "values": {"sites": {"Zr1": {"Vzz_1e21_V_per_m2": -3.18, "asymmetry": 0.64, "isotope": "91Zr", "quadrupole_coupling_size_MHz": 13.5, "highest_NQR_line_MHz": 3.81}, "Zr2": {"Vzz_1e21_V_per_m2": 5.3, "asymmetry": 0.93, "isotope": "91Zr", "quadrupole_coupling_size_MHz": 22.6, "highest_NQR_line_MHz": 6.03}, "Ti": {"Vzz_1e21_V_per_m2": -2.37, "asymmetry": 0.47, "isotope": "49Ti", "quadrupole_coupling_size_MHz": 14.1, "highest_NQR_line_MHz": 2.96}, "Ni": {"Vzz_1e21_V_per_m2": -1.76, "asymmetry": 0.5, "isotope": "61Ni", "quadrupole_coupling_size_MHz": 6.9, "highest_NQR_line_MHz": 3.59}, "Pd1": {"Vzz_1e21_V_per_m2": null}, "Pd2": {"Vzz_1e21_V_per_m2": null}, "Pd3": {"Vzz_1e21_V_per_m2": null}, "As1": {"Vzz_1e21_V_per_m2": 13.6, "asymmetry": 0.88, "Vzz_axis": "at 43° to its shortest bond (to Pd)", "isotope": "75As", "quadrupole_coupling_size_MHz": 102, "highest_NQR_line_MHz": 57.4}, "As2": {"Vzz_1e21_V_per_m2": -1.85, "asymmetry": 0.77, "Vzz_axis": "along b", "isotope": "75As", "quadrupole_coupling_size_MHz": 13.9, "highest_NQR_line_MHz": 7.62}, "As3": {"Vzz_1e21_V_per_m2": 4.94, "asymmetry": 0.38, "Vzz_axis": "at 13° to its shortest bond (to Pd)", "isotope": "75As", "quadrupole_coupling_size_MHz": 37.2, "highest_NQR_line_MHz": 19.0}, "As4": {"Vzz_1e21_V_per_m2": 9.97, "asymmetry": 0.5, "Vzz_axis": "towards a neighbouring Pd", "isotope": "75As", "quadrupole_coupling_size_MHz": 75.0, "highest_NQR_line_MHz": 39.0}}}, "structure": {"cell": {"a": 6.494, "b": 3.862, "c": 7.501, "beta": 90.11}, "sites": [["Zr", "1a", 0, 0, 0], ["Zr", "1b", 0.0777, 0.5, 0.618], ["Ti", "1a", 0.5105, 0, 0.1339], ["Ni", "1a", 0.9094, 0, 0.3658], ["Pd", "1a", 0.4041, 0, 0.7446], ["Pd", "1b", 0.1669, 0.5, 0.2517], ["Pd", "1b", 0.6957, 0.5, 0.8783], ["As", "1a", 0.3163, 0, 0.4247], ["As", "1a", 0.7911, 0, 0.6682], ["As", "1b", 0.2994, 0.5, 0.9415], ["As", "1b", 0.7671, 0.5, 0.2189]], "relaxed_in": "r²SCAN", "starting_structure": "a calculated one from the Open Quantum Materials Database"}, "ground_state": {"method": "r²SCAN", "program": "our DFT code", "energy_above_hull_meV_per_atom": 26, "magnetic_order": "none"}, "notes_on_the_results": {"notes": ["In 10²¹ V/m², Vzz comes out as −2.58 (asymmetry 0.20) at Pd1, +3.39 (asymmetry 0.26) at Pd2 and −1.88 (asymmetry 0.95) at Pd3. That isn't given as a value, since it's what is left of large parts that cancel, on which our codes have disagreed.", "By Löwdin's projections, As1's p orbital along the axis of Vzz holds 1.17 electrons, and the two across it 1.30 each on average; As3's p orbital along the axis of Vzz holds 1.28 electrons, and the two across it 1.31 each on average; As4's p orbital along the axis of Vzz holds 1.22 electrons, and the two across it 1.32 each on average. These counts move charge from anions to cations, so they compare only between sites with like neighbours, and to about 0.03 electron. In our tests an imbalance of under 0.2 electron followed the gradient poorly.", "Where the asymmetry is near 1, Vzz's sign and axis say little."]}, "run_times": {"this_property": ["Our DFT code, r²SCAN single point with electric field gradients, 2 runs (11 atoms): 27 s (480 k-points) and 69 s (1,008 k-points) on 16 vCPUs (Intel Xeon).", "Our DFT code, r²SCAN single point (11 atoms, 480 k-points): 49 s on 16 vCPUs (Intel Xeon).", "Together these used 39 vCPU-minutes."]}}